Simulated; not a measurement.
{"formula": "BaZn2(BO3)2", "space_group": "P2_12_12_1", "property": "Seebeck coefficient against doping and temperature", "of": {"carriers": "holes"}, "method": {"name": "Boltzmann equation at a constant relaxation time, on HSE06's bands with spin–orbit coupling, as our own script fitted them to its levels and r²SCAN's", "program": "The DFT code and BoltzTraP2 26.3.1", "known_error": "In our only tests with gaps over 1 eV in r²SCAN, on three oxides and TiCoSb, whose gaps reach 2.2 eV, it fell short of all 14 measured coefficients, typically by a third. Our checks add no k-points between the lines that a note describes, so a value can occasionally be off by several times what they show, above all where many bands cross near an edge, as in a supercell."}, "notes": ["Each mass is that of one parabolic band with as many holes and the same conductivity or Seebeck coefficient.", "The values without an axis are for grains of all orientations side by side.", "While one sign of carrier conducts, the coefficient depends on how the relaxation time changes with energy, and not on its length. The second set of values has scattering in proportion to the density of states, which in doped crystals missed measurements by more, nearly always falling short, and sometimes had the wrong sign.", "Doping only moves the Fermi level in the static crystal's bands, which is crude at 10²¹ per cm³. Phonon drag and polarons are left out, and whether the crystal can be so doped or so heated isn't calculated.", "The remaining notes are on the crystal's structure and ground state.", "The gap in r²SCAN is typically 20 to 30% too narrow, by our tests."], "caution": "Some of these results are doubtful; see the notes after them.", "values": {"net_doping_per_cm3": [1e+18, 1e+19, 1e+20, 1e+21], "seebeck_coefficient_microvolt_per_K": {"300 K": [812, 613, 415, 220], "600 K": [846, 647, 448, 248], "900 K": [864, 666, 468, 267]}, "seebeck_coefficient_with_scattering_by_density_of_states_microvolt_per_K": {"300 K": [801, 603, 406, 224], "600 K": [868, 670, 472, 273], "900 K": [888, 689, 491, 291]}, "seebeck_coefficient_by_axis_microvolt_per_K": {"a": {"300 K": [821, 623, 424, 226], "600 K": [847, 649, 450, 248], "900 K": [865, 666, 468, 267]}, "b": {"300 K": [781, 583, 385, 190], "600 K": [832, 634, 436, 237], "900 K": [858, 660, 462, 262]}, "c": {"300 K": [803, 605, 407, 218], "600 K": [848, 649, 451, 251], "900 K": [866, 668, 470, 269]}}, "conductivity_over_relaxation_time_1e18_per_ohm_m_s": {"300 K": [0.0017, 0.017, 0.17, 1.6], "600 K": [0.0013, 0.013, 0.13, 1.3], "900 K": [0.0011, 0.011, 0.11, 1.1]}, "conductivity_over_relaxation_time_by_axis_1e18_per_ohm_m_s": {"a": {"300 K": [0.0032, 0.032, 0.32, 3.1], "600 K": [0.0026, 0.026, 0.26, 2.5], "900 K": [0.0022, 0.022, 0.22, 2.1]}, "b": {"300 K": [0.00068, 0.0068, 0.067, 0.6], "600 K": [0.00045, 0.0044, 0.044, 0.42], "900 K": [0.00036, 0.0036, 0.036, 0.34]}, "c": {"300 K": [0.0012, 0.012, 0.12, 1.1], "600 K": [0.00093, 0.0093, 0.093, 0.9], "900 K": [0.00079, 0.0079, 0.079, 0.77]}}, "fermi_level_below_the_valence_band_top_eV": {"300 K": [-0.19, -0.13, -0.07, 0.0], "600 K": [-0.42, -0.3, -0.18, -0.06], "900 K": [-0.66, -0.48, -0.31, -0.12]}, "conductivity_mass_in_electron_masses": {"300 K": [17, 17, 17, 18], "600 K": [21, 21, 21, 22], "900 K": [25, 25, 25, 26]}, "seebeck_mass_in_electron_masses": {"300 K": [12, 12, 12, 11], "600 K": [7.6, 7.6, 7.6, 7.2], "900 K": [5.9, 5.9, 5.9, 5.6]}, "highest_power_factor_over_relaxation_time_1e10_W_per_m_K2_s": {"300 K": 7.7, "600 K": 7.8, "900 K": 7.7}, "doping_at_that_power_factor_per_cm3": {"300 K": 1e+21, "600 K": 1e+21, "900 K": 1e+21}, "seebeck_coefficient_at_that_power_factor_microvolt_per_K": {"300 K": 220, "600 K": 248, "900 K": 267}, "gap_of_these_bands_eV": 5.2}, "structure": {"cell": {"a": 4.922, "b": 9.307, "c": 12.131}, "sites": [["Ba", "4a", 0.0306, 0.1047, 0.271], ["Zn", "4a", 0.0473, 0.1302, 0.6052], ["Zn", "4a", 0.0497, 0.3417, 0.0314], ["B", "4a", 0.0303, 0.166, 0.8337], ["B", "4a", 0.0598, 0.4105, 0.5067], ["O", "4a", 0.0372, 0.8342, 0.9054], ["O", "4a", 0.0867, 0.9386, 0.0861], ["O", "4a", 0.0997, 0.5932, 0.748], ["O", "4a", 0.1219, 0.7495, 0.5926], ["O", "4a", 0.1692, 0.5394, 0.0128], ["O", "4a", 0.1922, 0.8335, 0.3425]], "relaxed_in": "r²SCAN", "starting_structure": "a measured one from the Crystallography Open Database"}, "ground_state": {"method": "r²SCAN", "program": "dft", "energy_above_hull_meV_per_atom": 5, "magnetic_order": "none"}, "notes_on_the_results": {"notes": ["The holes are so heavy that they may hop rather than move in bands, which the calculation assumes.", "The bands are r²SCAN's, corrected by a fit to HSE06's own levels at 36 k-points. Near the edges the fit misses a point that is left out of it by about 2 meV, on average.", "The bands have a gap of 5.20 eV, against a gap of 3.95 eV in r²SCAN with spin–orbit coupling.", "The sums count the calculated bands' states within 1.2 eV of the band edges, with BoltzTraP2's limit on the Fermi function's argument (fd._FD_XMAX) set to 60. For the second set, our script finds the mean squared velocity at each energy in bins of 0.005 meV, on up to eight randomly shifted k-meshes.", "BoltzTraP2 interpolated the bands from 369 k-points that symmetry leaves distinct, and misses further points near the edges by about 1 meV. The crystal's lattice planes lie up to 12.1 Å apart, so each k-point near a band edge was put on a line of 16 across the zone, at right angles to those planes. As a check, the sums were repeated with lines of half as many, and with a Fourier series that is smoother from one line to the next, each time with other random shifts. That changes the given tables of Seebeck coefficients and conductivities by 5% or less, with a coefficient's size taken as at least 86 μV/K and at most 500.", "The highest power factor is sought among the dopings of 10¹⁷ to 10²¹ per cm³ that give the coefficient the carriers' own sign, and leave the Fermi level within 0.5 eV of the gap. At 300, 600 and 900 K it is still rising at one of those limits."]}, "run_times": {"this_property": ["r²SCAN+SOC single point with band energies, 5 runs (44 atoms, 16 k-points): from 48 s (bands at 6 k-points) to 2.1 min (bands at 39 k-points) on 16 vCPUs (AMD EPYC), summing to 7.3 min.", "Gaussian-process model of a hybrid's correction to the bands, 3 runs: 1 to 2 s each on 4 vCPUs (Intel Xeon), summing to 4 s.", "HSE06+SOC single point with band energies, 5 runs (44 atoms, 8 k-points, bands at 6 k-points, light settings): 3.5 to 7.3 min each on 32 vCPUs, summing to 22 min.", "r²SCAN+SOC single point with band energies, 6 runs (44 atoms, 16 k-points): from 2.6 min (bands at 48 k-points) to 9.7 min (bands at 49 k-points) on 16 vCPUs (Intel Xeon), summing to 32 min.", "BoltzTraP2, band interpolation and Boltzmann transport, 3 runs (44 atoms, 46 bands): from 27 s (199 irreducible k-points) to 30 s (369 irreducible k-points) on 4 vCPUs (AMD EPYC), summing to 86 s.", "Together these used 22 vCPU-hours."]}}